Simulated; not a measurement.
{"series": "The residual resistivity of ZrN (rock salt) with Ru on sites of Zr", "what_changes": "their number", "about": "These values are gathered from the members' own records, and the series may have further members that aren't given here. A pair of members is compared in the methods that have both. The methods disagree on it if two put it in opposite orders, each by more than any stated margin, and it's otherwise too close to tell if one is within that margin. Signs are counted likewise. A percentage is null where the mean size is within the margin. Agreement between methods doesn't show that they're right.", "quantities": [{"quantity": "the residual resistivity, in µΩ·cm", "methods_and_checks": ["The Kubo–Greenwood formula on plane-wave DFT in VASP, with our own extrapolation from an added scattering rate η to none, in three random supercells of about 200 sites, with their atoms at rest after relaxations by a learned potential and then PBEsol. The cells' scatter leaves a value unsure by several per cent or more, in all the methods alike, so close members' order is unsure. We didn't calculate whether a crystal would hold so much disorder. We compared about 680 of our results with about 3 defects for each 100 sites, in PBEsol, with the dilute limit by another method and program, which they needn't match exactly. In hosts with ample carriers, about 530 defects with no spin gave a median of 0.99 times that limit, with four fifths between 0.78 and 1.22 times, and all between 0.3 and 2.5. Another 70 weak scatterers, whose limit is under 5 µΩ·cm, gave 0.8 to 2.3 times, and 34 that were run with spin 0.2 to 1.9. In semimetals and other hosts with few carriers, 46 gave 0.1 to 3.3 times. That leaves out the cases that we call unresolved and ten whose guests lay in another place, and no larger amount was compared. The functionals share these errors, so their spread is no bound on them. This method narrowly passed its lab check on crystals. r²SCAN (or PBEsol, for three with moments) was off by a factor of 1.32 on average, where our limit for passing is 1.35, against the measured residual resistivities of 21 crystals with 2 to 26% of vacancies or solutes. It gave 0.6 to 1.3 times the measured value, but 3.5 times for one nitride whose perfect crystal is unstable. It put in the right order all ten pairs that differ only in amount, and whose measured values differ by over 20%. None had interstitials or exchanged atoms, and none was of NiAl, TiN, Ru, Mo, Rh or Ir."], "members": [{"member": "2.9 for each 100 of all its sites, which is 6% of its Zr sites", "r²SCAN": 33.1, "PBEsol": 35.4, "LDA": 35.6}, {"member": "12.0 for each 100 of all its sites, which is 24% of its Zr sites", "note": "Above about 300 µΩ·cm, localisation and the functionals' too small gaps matter, so the true value may be far higher.", "r²SCAN": 385.0, "PBEsol": 346.0, "LDA": 344.0}], "agreement": {"margin": 2.0, "all methods": {"on_each_member's_sign": {"agree": 2, "disagree": 0}, "on_each_pair's_order": {"agree": 1, "disagree": 0}}, "PBEsol against r²SCAN": {"on_each_member's_sign": {"agree": 2, "disagree": 0}, "on_each_pair's_order": {"agree": 1, "disagree": 0}, "mean_difference": -18.4, "mean_absolute_difference_as_percent_of_the_mean_size": 9.9, "mean_absolute_difference_in_changes_between_members_as_percent_of_their_mean_size": 11.7}, "LDA against r²SCAN": {"on_each_member's_sign": {"agree": 2, "disagree": 0}, "on_each_pair's_order": {"agree": 1, "disagree": 0}, "mean_difference": -19.2, "mean_absolute_difference_as_percent_of_the_mean_size": 10.4, "mean_absolute_difference_in_changes_between_members_as_percent_of_their_mean_size": 12.4}}}]}